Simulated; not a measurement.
{"formula": "ZrNbMn2", "space_group": "P4/mmm", "property": "optical response and colour of a metal", "method": {"name": "r²SCAN", "program": "dft", "known_error": "In our tests on 21 metals, its reflectance near 633 nm missed the measured one by 4 percentage points in the median, but by 19 to 28 in copper, TiN and AuAl₂, and in an earlier test by 38 in VN."}, "notes": ["The spectrum is that of independent particles, without local fields or spin–orbit coupling. The free electrons' damping isn't calculated, but taken as 0.1 eV. The transitions between bands are smeared by 0.1 eV, and their lifetimes, which would smooth peaks and dips, are left out.", "A reflectance is a flat surface's at normal incidence, and the colour is that of its mirror reflection in daylight. They and ε are means over polarisations. The film is free-standing and has that mean ε, and the sunlight is AM1.5G. The sphere is far smaller than the wavelength, and a value for a range is a mean over photon energy. The dip is the lowest clear local minimum from 390 to 750 nm, and its place is only rough.", "These are the figures of the magnetic order that is given, and can change much with that order. The plasma energy and colour can be far off if the moments are false.", "The lowest plasmon is taken as the first energy at which ε₁ rises through zero with an ε₂ under 2, or under 5 if that zero is sharp. The strongest peak of energy loss can lie far higher. Over 8 eV ε₁ often grazes zero, so the plasmon can be many eV wide, and another zero could have counted. Its energy hasn't been tested against measurement.", "The remaining notes are on the crystal's structure and ground state.", "r²SCAN can give a metal moments that are too large, or that the real one lacks, and can choose the wrong order.", "r²SCAN's large moments on Mn made several metals' volumes over 5% too large in our tests."], "caution": "The crystal's structure or ground state is in some doubt; see the notes after the results.", "structure": {"cell": {"a": 3.185, "c": 6.861}, "sites": [["Zr", "1a", 0, 0, 0], ["Nb", "1b", 0, 0, 0.5], ["Mn", "2h", 0.5, 0.5, 0.2875]], "relaxed_in": "r²SCAN", "starting_structure": "a calculated one from the Alexandria database"}, "values": {"unscreened_plasma_energy_of_free_electrons_eV": 4.84, "least_unscreened_plasma_energy_over_polarisations_eV": 3.61, "polarisation_of_plasmon_and_onset": "across c", "lowest_plasmon_eV": 11.76, "interband_onset_eV": null, "reflectance_percent": {"450 nm": 46, "550 nm": 50, "633 nm": 52, "650 nm": 51}, "permittivity_at_633_nm": {"ε1": 1.2, "ε2": 19}, "dip_in_reflectance": {"wavelength_nm": 400, "reflectance_percent": 44}, "interband_ε2": {"0.5 eV": 45, "0.75 eV": 36, "1 eV": 26, "1.25 eV": 23, "1.5 eV": 23, "2 eV": 19, "3 eV": 14, "5 eV": 11}, "colour_CIELAB": {"L*": 76, "a*": 1, "b*": 4, "C*": 4}, "sunlight_absorbed_by_an_opaque_piece_percent": 43, "daylight_through_a_10_nm_film_percent": 27, "width_of_hyperbolic_range_eV": 0.0, "absorption_of_a_small_sphere_in_water_um2_per_um3": {"400 to 700 nm": 15, "700 to 1350 nm": 5.9}, "mean_interband_ε2_from_800_to_2500_nm": 29}, "ground_state": {"method": "r²SCAN", "program": "dft", "energy_above_hull_meV_per_atom": 157, "magnetic_order": "ferrimagnetic"}, "notes_on_the_results": {"notes": ["The free electrons' plasma energy is 4.84 eV (5.3 across c and 3.6 along c). The plasmon is given for light polarised across c, where the crystal conducts best. That polarisation's ε₁ first rises through zero at 1.84 eV, but with an ε₂ of 16 that is too damped to count as a plasmon. The lowest zero that is sharp, or has little loss, is the plasmon at 11.76 eV.", "Up to 8 eV, the mean ε₂ of the transitions between bands has a local peak of 18 at 4.1 eV. For light polarised across c, the ε₂ of the transitions between bands is already over 1 at 0.3 eV, the lowest energy that is looked at, so no onset is given. A clear window, in which it stays under 1 just above the plasmon, is looked for only where the plasmon lies under 5 eV.", "At 633 nm, depending on the polarisation, it reflects 50% across c and 55% along c, a contrast of 5 points.", "The absorption of a small sphere of it in water has no strong, clear peak between 0.5 and 5 eV, but rises to 49 μm² per μm³ by 5 eV. The sphere's plasmon needs ε₁ near −3.5 and a small ε₂.", "From 0.99 eV to 1.53 eV, ε₁ is negative for one polarisation and positive for another, and that is the widest of several such stretches. But to count as hyperbolic it has to be larger in size than ε₂ in both, and no such range is 0.05 eV wide. Within that stretch it comes nearest at 1.24 eV, where ε is −8.3 + 20i across c and 9.2 + 31i along c.", "The remaining notes are on the crystal's structure and ground state.", "Another structure of this formula, one built by analogy with a form of ZrNbTc₂, in space group I4/mmm, lies 30 meV per atom below the crystal."]}, "run_times": {"this_property": ["r²SCAN single point with independent-particle optics (4 atoms, 3,072 k-points, 1,536-point k-mesh for the optics, 74 bands, k·p interpolation between the k-points, spin-polarised): 91 s on 4 vCPUs (AMD EPYC)."]}}